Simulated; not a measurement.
{"series": "H, at the dangling bond that H106 leaves in a stack of SiO₂ on Si(001) (model 3), and in stacks of the same bonding, by the channel's share of Ge", "what_changes": "the channel's share of Ge", "about": "These values are gathered from the members' own records, and the series may have further members that aren't given here. A pair of members is compared in the methods that have both. The methods disagree on it if two put it in opposite orders, each by more than any stated margin, and it's otherwise too close to tell if one is within that margin. Signs are counted likewise. A percentage is null where the mean size is within the margin. Agreement between methods doesn't show that they're right.", "quantities": [{"quantity": "the binding energy against the free atoms or radicals, in eV, with the Fermi level at mid-gap in the material that each member names", "methods_and_checks": [{"for": ["0%: a dangling bond on Si, backed by three Si (a centre of the Pb family), with Si"], "about": "Plane-wave PAW DFT, with waves that fade out about a cutoff of 510 eV and end at 561, the one k-point (¼, ¼, ¼) and 0.01 eV of Gaussian smearing. The meta-GGA r²SCAN and the screened hybrid HSE06 each relaxed all the atoms, at a fixed lattice. The learned potential PET-MAD proposed the forms. Each defect is in its lowest held charge, and a group such as OH is whole unless a note says otherwise. A layer's band edges are calculated apart, in the same functional on a k-mesh, and lined up by the potential at its inner atoms. They are the bulk material's, and lack a thin layer's confinement, though a monolayer's are those of the lone sheet. A crystal's have r²SCAN's shift from spin–orbit coupling, which nothing else has, and a glass's lie in the tails of its bands. Against 10 measured activation energies of H₂'s reaction with dangling bonds and of the H's loss, with zero-point terms, HSE06 was 0.35 eV off on average (16% of their size). That missed our marks, but beat predicting no change between like cases. The others' mean misses were: HISS 0.36 eV (17%), r²SCAN 0.39 eV (18%). At the Si and Ge of a channel, its barriers counted from H₂ in the gas were on average 0.33 eV too low (21%), and its energies to free an H atom 0.48 eV too high (18%). Some of the measured barriers count from H₂ dissolved in the oxide, which could move that first error by 0.1 eV (6%) either way. Those are all in Si, SiGe, SiC or SiO₂, and no other material's, passivant's or step's energy was checked. r²SCAN's anharmonic X–H stretches were on average 2.6% from 12 measured ones, some of them on free surfaces. That failed our check, as it did no better between like cases than predicting no change. Against 10 measured levels of dangling bonds at Si and SiC under SiO₂, HSE06 was 0.58 eV off on average (28% of the gap). That failed our check, as it did no better between like cases than predicting no change. On Si its +1/0 levels were on average 0.31 eV too low (28%), and its 0/−1 levels 0.13 eV too high (12%). On SiC those of a C adatom over a second-layer C, which may not be the measured centre, were 2.01 eV too high (62%). Against 46 measured levels of main-group defects in bulk crystals, placed in the middle of such stacks' channels, HSE06 gave a value for 43, and was 0.13 eV off on average (7% of the gap). That missed our marks, but beat predicting no change between like cases. Against 24 measured levels of transition metals placed likewise, HSE06 was 0.18 eV off on average (13% of the gap). That passed our check. Against 9 measured levels in insulators, which are less surely assigned, HSE06 gave a value for 7, and was 0.54 eV off on average (8% of the insulator's calculated gap), mostly too low. That missed our marks, but beat predicting no change between like cases. Against 36 measured valence offsets at insulators, HSE06 was 0.73 eV off on average (36% of their size), mostly too low. That missed our marks, but beat predicting no change between like cases. HSE06's isotropic hyperfine couplings were a median of 22% from 9 measured ones. That missed our marks, but beat predicting no change between like cases. For SiO₂ on Si(001) (model 3), the HSE06 barrier for holes from Si into amorphous SiO₂, as a mean over its interfaces, is 0.69 eV (15%) under the median of 4 laboratories' measurements. For SiO₂ on Si(001) (model 3), the HSE06 barrier for electrons from the valence edge of Si into amorphous SiO₂, as a mean over its interfaces, is 0.55 eV (13%) under the median of 2 laboratories' measurements. On SiO₂ on Si(001) (model 3): The disorder of so small a cell leaves a built-in field of about 0.5 V/nm in the film, in HSE06, which shifts its levels with depth."}, {"for": ["25%: a dangling bond on Si, backed by two Si and one Ge (a centre of the Pb family), with Si₀.₇₅Ge₀.₂₅"], "about": "Plane-wave PAW DFT, with waves that fade out about a cutoff of 510 eV and end at 561, the one k-point (¼, ¼, ¼) and 0.01 eV of Gaussian smearing. The meta-GGA r²SCAN and the screened hybrid HSE06 each relaxed all the atoms, at a fixed lattice. The learned potential PET-MAD proposed the forms. Each defect is in its lowest held charge, and a group such as OH is whole unless a note says otherwise. A layer's band edges are calculated apart, in the same functional on a k-mesh, and lined up by the potential at its inner atoms. They are the bulk material's, and lack a thin layer's confinement, though a monolayer's are those of the lone sheet. A crystal's have r²SCAN's shift from spin–orbit coupling, which nothing else has, and a glass's lie in the tails of its bands. Against 10 measured activation energies of H₂'s reaction with dangling bonds and of the H's loss, with zero-point terms, HSE06 was 0.35 eV off on average (16% of their size). That missed our marks, but beat predicting no change between like cases. The others' mean misses were: HISS 0.36 eV (17%), r²SCAN 0.39 eV (18%). At the Si and Ge of a channel, its barriers counted from H₂ in the gas were on average 0.33 eV too low (21%), and its energies to free an H atom 0.48 eV too high (18%). Some of the measured barriers count from H₂ dissolved in the oxide, which could move that first error by 0.1 eV (6%) either way. Those are all in Si, SiGe, SiC or SiO₂, and no other material's, passivant's or step's energy was checked. r²SCAN's anharmonic X–H stretches were on average 2.6% from 12 measured ones, some of them on free surfaces. That failed our check, as it did no better between like cases than predicting no change. Against 10 measured levels of dangling bonds at Si and SiC under SiO₂, HSE06 was 0.58 eV off on average (28% of the gap). That failed our check, as it did no better between like cases than predicting no change. On Si its +1/0 levels were on average 0.31 eV too low (28%), and its 0/−1 levels 0.13 eV too high (12%). On SiC those of a C adatom over a second-layer C, which may not be the measured centre, were 2.01 eV too high (62%). Against 46 measured levels of main-group defects in bulk crystals, placed in the middle of such stacks' channels, HSE06 gave a value for 43, and was 0.13 eV off on average (7% of the gap). That missed our marks, but beat predicting no change between like cases. Against 24 measured levels of transition metals placed likewise, HSE06 was 0.18 eV off on average (13% of the gap). That passed our check. Against 9 measured levels in insulators, which are less surely assigned, HSE06 gave a value for 7, and was 0.54 eV off on average (8% of the insulator's calculated gap), mostly too low. That missed our marks, but beat predicting no change between like cases. Against 36 measured valence offsets at insulators, HSE06 was 0.73 eV off on average (36% of their size), mostly too low. That missed our marks, but beat predicting no change between like cases. HSE06's isotropic hyperfine couplings were a median of 22% from 9 measured ones. That missed our marks, but beat predicting no change between like cases. On SiO₂ on strained Si₀.₇₅Ge₀.₂₅(001): The disorder of so small a cell leaves a built-in field of about 0.5 V/nm in the film, in HSE06, which shifts its levels with depth. The alloy's order has two planes of pure Si and two of half Ge in turn, which a trend with depth will follow. The three planes beside interface 2 have no Ge."}, {"for": ["50%: a dangling bond on Si, backed by two Si and one Ge (a centre of the Pb family), with Si₀.₅Ge₀.₅"], "about": "Plane-wave PAW DFT, with waves that fade out about a cutoff of 510 eV and end at 561, the one k-point (¼, ¼, ¼) and 0.01 eV of Gaussian smearing. The meta-GGA r²SCAN and the screened hybrid HSE06 each relaxed all the atoms, at a fixed lattice. The learned potential PET-MAD proposed the forms. Each defect is in its lowest held charge, and a group such as OH is whole unless a note says otherwise. A layer's band edges are calculated apart, in the same functional on a k-mesh, and lined up by the potential at its inner atoms. They are the bulk material's, and lack a thin layer's confinement, though a monolayer's are those of the lone sheet. A crystal's have r²SCAN's shift from spin–orbit coupling, which nothing else has, and a glass's lie in the tails of its bands. Against 10 measured activation energies of H₂'s reaction with dangling bonds and of the H's loss, with zero-point terms, HSE06 was 0.35 eV off on average (16% of their size). That missed our marks, but beat predicting no change between like cases. The others' mean misses were: HISS 0.36 eV (17%), r²SCAN 0.39 eV (18%). At the Si and Ge of a channel, its barriers counted from H₂ in the gas were on average 0.33 eV too low (21%), and its energies to free an H atom 0.48 eV too high (18%). Some of the measured barriers count from H₂ dissolved in the oxide, which could move that first error by 0.1 eV (6%) either way. Those are all in Si, SiGe, SiC or SiO₂, and no other material's, passivant's or step's energy was checked. r²SCAN's anharmonic X–H stretches were on average 2.6% from 12 measured ones, some of them on free surfaces. That failed our check, as it did no better between like cases than predicting no change. Against 10 measured levels of dangling bonds at Si and SiC under SiO₂, HSE06 was 0.58 eV off on average (28% of the gap). That failed our check, as it did no better between like cases than predicting no change. On Si its +1/0 levels were on average 0.31 eV too low (28%), and its 0/−1 levels 0.13 eV too high (12%). On SiC those of a C adatom over a second-layer C, which may not be the measured centre, were 2.01 eV too high (62%). Against 46 measured levels of main-group defects in bulk crystals, placed in the middle of such stacks' channels, HSE06 gave a value for 43, and was 0.13 eV off on average (7% of the gap). That missed our marks, but beat predicting no change between like cases. Against 24 measured levels of transition metals placed likewise, HSE06 was 0.18 eV off on average (13% of the gap). That passed our check. Against 9 measured levels in insulators, which are less surely assigned, HSE06 gave a value for 7, and was 0.54 eV off on average (8% of the insulator's calculated gap), mostly too low. That missed our marks, but beat predicting no change between like cases. Against 36 measured valence offsets at insulators, HSE06 was 0.73 eV off on average (36% of their size), mostly too low. That missed our marks, but beat predicting no change between like cases. HSE06's isotropic hyperfine couplings were a median of 22% from 9 measured ones. That missed our marks, but beat predicting no change between like cases. For SiO₂ on strained Si₀.₅Ge₀.₅(001), the HSE06 barrier for electrons from Si₀.₅Ge₀.₅ into amorphous SiO₂, as a mean over its interfaces, is 0.70 eV (23%) under one laboratory's measurement. On SiO₂ on strained Si₀.₅Ge₀.₅(001): The disorder of so small a cell leaves a built-in field of about 0.5 V/nm in the film, in HSE06, which shifts its levels with depth."}], "members": [{"member": "0%: a dangling bond on Si, backed by three Si (a centre of the Pb family), with Si", "HSE06": 3.44, "HISS": 3.5, "r²SCAN": 3.44}, {"member": "25%: a dangling bond on Si, backed by two Si and one Ge (a centre of the Pb family), with Si₀.₇₅Ge₀.₂₅", "HSE06": 3.43, "HISS": 3.51, "r²SCAN": 3.44}, {"member": "50%: a dangling bond on Si, backed by two Si and one Ge (a centre of the Pb family), with Si₀.₅Ge₀.₅", "note": "At mid-gap HSE06 has the charge −1 when bare, and 0 with the passivant.", "HSE06": 3.36, "HISS": 3.49, "r²SCAN": 3.31}], "agreement": {"margin": 0.05, "all methods": {"on_each_member's_sign": {"agree": 3, "disagree": 0}, "on_each_pair's_order": {"agree": 0, "disagree": 0, "too_close_to_tell": 3}}, "HISS against HSE06": {"on_each_member's_sign": {"agree": 3, "disagree": 0}, "on_each_pair's_order": {"agree": 0, "disagree": 0, "too_close_to_tell": 3}, "mean_difference": 0.09, "mean_absolute_difference_as_percent_of_the_mean_size": 2.6, "mean_absolute_difference_in_changes_between_members_as_percent_of_their_mean_size": 87.5}, "r²SCAN against HSE06": {"on_each_member's_sign": {"agree": 3, "disagree": 0}, "on_each_pair's_order": {"agree": 2, "disagree": 0, "too_close_to_tell": 1}, "mean_difference": -0.0133, "mean_absolute_difference_as_percent_of_the_mean_size": 0.6, "mean_absolute_difference_in_changes_between_members_as_percent_of_their_mean_size": 75.0}}}, {"quantity": "the energy that passivation takes up, in eV, with atoms exchanged with their elements and the Fermi level at mid-gap in the material that each member names", "methods_and_checks": [{"for": ["0%: a dangling bond on Si, backed by three Si (a centre of the Pb family), with Si"], "about": "Plane-wave PAW DFT, with waves that fade out about a cutoff of 510 eV and end at 561, the one k-point (¼, ¼, ¼) and 0.01 eV of Gaussian smearing. The meta-GGA r²SCAN and the screened hybrid HSE06 each relaxed all the atoms, at a fixed lattice. The learned potential PET-MAD proposed the forms. Each defect is in its lowest held charge, and a group such as OH is whole unless a note says otherwise. A layer's band edges are calculated apart, in the same functional on a k-mesh, and lined up by the potential at its inner atoms. They are the bulk material's, and lack a thin layer's confinement, though a monolayer's are those of the lone sheet. A crystal's have r²SCAN's shift from spin–orbit coupling, which nothing else has, and a glass's lie in the tails of its bands. Against 10 measured activation energies of H₂'s reaction with dangling bonds and of the H's loss, with zero-point terms, HSE06 was 0.35 eV off on average (16% of their size). That missed our marks, but beat predicting no change between like cases. The others' mean misses were: HISS 0.36 eV (17%), r²SCAN 0.39 eV (18%). At the Si and Ge of a channel, its barriers counted from H₂ in the gas were on average 0.33 eV too low (21%), and its energies to free an H atom 0.48 eV too high (18%). Some of the measured barriers count from H₂ dissolved in the oxide, which could move that first error by 0.1 eV (6%) either way. Those are all in Si, SiGe, SiC or SiO₂, and no other material's, passivant's or step's energy was checked. r²SCAN's anharmonic X–H stretches were on average 2.6% from 12 measured ones, some of them on free surfaces. That failed our check, as it did no better between like cases than predicting no change. Against 10 measured levels of dangling bonds at Si and SiC under SiO₂, HSE06 was 0.58 eV off on average (28% of the gap). That failed our check, as it did no better between like cases than predicting no change. On Si its +1/0 levels were on average 0.31 eV too low (28%), and its 0/−1 levels 0.13 eV too high (12%). On SiC those of a C adatom over a second-layer C, which may not be the measured centre, were 2.01 eV too high (62%). Against 46 measured levels of main-group defects in bulk crystals, placed in the middle of such stacks' channels, HSE06 gave a value for 43, and was 0.13 eV off on average (7% of the gap). That missed our marks, but beat predicting no change between like cases. Against 24 measured levels of transition metals placed likewise, HSE06 was 0.18 eV off on average (13% of the gap). That passed our check. Against 9 measured levels in insulators, which are less surely assigned, HSE06 gave a value for 7, and was 0.54 eV off on average (8% of the insulator's calculated gap), mostly too low. That missed our marks, but beat predicting no change between like cases. Against 36 measured valence offsets at insulators, HSE06 was 0.73 eV off on average (36% of their size), mostly too low. That missed our marks, but beat predicting no change between like cases. HSE06's isotropic hyperfine couplings were a median of 22% from 9 measured ones. That missed our marks, but beat predicting no change between like cases. For SiO₂ on Si(001) (model 3), the HSE06 barrier for holes from Si into amorphous SiO₂, as a mean over its interfaces, is 0.69 eV (15%) under the median of 4 laboratories' measurements. For SiO₂ on Si(001) (model 3), the HSE06 barrier for electrons from the valence edge of Si into amorphous SiO₂, as a mean over its interfaces, is 0.55 eV (13%) under the median of 2 laboratories' measurements. On SiO₂ on Si(001) (model 3): The disorder of so small a cell leaves a built-in field of about 0.5 V/nm in the film, in HSE06, which shifts its levels with depth."}, {"for": ["25%: a dangling bond on Si, backed by two Si and one Ge (a centre of the Pb family), with Si₀.₇₅Ge₀.₂₅"], "about": "Plane-wave PAW DFT, with waves that fade out about a cutoff of 510 eV and end at 561, the one k-point (¼, ¼, ¼) and 0.01 eV of Gaussian smearing. The meta-GGA r²SCAN and the screened hybrid HSE06 each relaxed all the atoms, at a fixed lattice. The learned potential PET-MAD proposed the forms. Each defect is in its lowest held charge, and a group such as OH is whole unless a note says otherwise. A layer's band edges are calculated apart, in the same functional on a k-mesh, and lined up by the potential at its inner atoms. They are the bulk material's, and lack a thin layer's confinement, though a monolayer's are those of the lone sheet. A crystal's have r²SCAN's shift from spin–orbit coupling, which nothing else has, and a glass's lie in the tails of its bands. Against 10 measured activation energies of H₂'s reaction with dangling bonds and of the H's loss, with zero-point terms, HSE06 was 0.35 eV off on average (16% of their size). That missed our marks, but beat predicting no change between like cases. The others' mean misses were: HISS 0.36 eV (17%), r²SCAN 0.39 eV (18%). At the Si and Ge of a channel, its barriers counted from H₂ in the gas were on average 0.33 eV too low (21%), and its energies to free an H atom 0.48 eV too high (18%). Some of the measured barriers count from H₂ dissolved in the oxide, which could move that first error by 0.1 eV (6%) either way. Those are all in Si, SiGe, SiC or SiO₂, and no other material's, passivant's or step's energy was checked. r²SCAN's anharmonic X–H stretches were on average 2.6% from 12 measured ones, some of them on free surfaces. That failed our check, as it did no better between like cases than predicting no change. Against 10 measured levels of dangling bonds at Si and SiC under SiO₂, HSE06 was 0.58 eV off on average (28% of the gap). That failed our check, as it did no better between like cases than predicting no change. On Si its +1/0 levels were on average 0.31 eV too low (28%), and its 0/−1 levels 0.13 eV too high (12%). On SiC those of a C adatom over a second-layer C, which may not be the measured centre, were 2.01 eV too high (62%). Against 46 measured levels of main-group defects in bulk crystals, placed in the middle of such stacks' channels, HSE06 gave a value for 43, and was 0.13 eV off on average (7% of the gap). That missed our marks, but beat predicting no change between like cases. Against 24 measured levels of transition metals placed likewise, HSE06 was 0.18 eV off on average (13% of the gap). That passed our check. Against 9 measured levels in insulators, which are less surely assigned, HSE06 gave a value for 7, and was 0.54 eV off on average (8% of the insulator's calculated gap), mostly too low. That missed our marks, but beat predicting no change between like cases. Against 36 measured valence offsets at insulators, HSE06 was 0.73 eV off on average (36% of their size), mostly too low. That missed our marks, but beat predicting no change between like cases. HSE06's isotropic hyperfine couplings were a median of 22% from 9 measured ones. That missed our marks, but beat predicting no change between like cases. On SiO₂ on strained Si₀.₇₅Ge₀.₂₅(001): The disorder of so small a cell leaves a built-in field of about 0.5 V/nm in the film, in HSE06, which shifts its levels with depth. The alloy's order has two planes of pure Si and two of half Ge in turn, which a trend with depth will follow. The three planes beside interface 2 have no Ge."}, {"for": ["50%: a dangling bond on Si, backed by two Si and one Ge (a centre of the Pb family), with Si₀.₅Ge₀.₅"], "about": "Plane-wave PAW DFT, with waves that fade out about a cutoff of 510 eV and end at 561, the one k-point (¼, ¼, ¼) and 0.01 eV of Gaussian smearing. The meta-GGA r²SCAN and the screened hybrid HSE06 each relaxed all the atoms, at a fixed lattice. The learned potential PET-MAD proposed the forms. Each defect is in its lowest held charge, and a group such as OH is whole unless a note says otherwise. A layer's band edges are calculated apart, in the same functional on a k-mesh, and lined up by the potential at its inner atoms. They are the bulk material's, and lack a thin layer's confinement, though a monolayer's are those of the lone sheet. A crystal's have r²SCAN's shift from spin–orbit coupling, which nothing else has, and a glass's lie in the tails of its bands. Against 10 measured activation energies of H₂'s reaction with dangling bonds and of the H's loss, with zero-point terms, HSE06 was 0.35 eV off on average (16% of their size). That missed our marks, but beat predicting no change between like cases. The others' mean misses were: HISS 0.36 eV (17%), r²SCAN 0.39 eV (18%). At the Si and Ge of a channel, its barriers counted from H₂ in the gas were on average 0.33 eV too low (21%), and its energies to free an H atom 0.48 eV too high (18%). Some of the measured barriers count from H₂ dissolved in the oxide, which could move that first error by 0.1 eV (6%) either way. Those are all in Si, SiGe, SiC or SiO₂, and no other material's, passivant's or step's energy was checked. r²SCAN's anharmonic X–H stretches were on average 2.6% from 12 measured ones, some of them on free surfaces. That failed our check, as it did no better between like cases than predicting no change. Against 10 measured levels of dangling bonds at Si and SiC under SiO₂, HSE06 was 0.58 eV off on average (28% of the gap). That failed our check, as it did no better between like cases than predicting no change. On Si its +1/0 levels were on average 0.31 eV too low (28%), and its 0/−1 levels 0.13 eV too high (12%). On SiC those of a C adatom over a second-layer C, which may not be the measured centre, were 2.01 eV too high (62%). Against 46 measured levels of main-group defects in bulk crystals, placed in the middle of such stacks' channels, HSE06 gave a value for 43, and was 0.13 eV off on average (7% of the gap). That missed our marks, but beat predicting no change between like cases. Against 24 measured levels of transition metals placed likewise, HSE06 was 0.18 eV off on average (13% of the gap). That passed our check. Against 9 measured levels in insulators, which are less surely assigned, HSE06 gave a value for 7, and was 0.54 eV off on average (8% of the insulator's calculated gap), mostly too low. That missed our marks, but beat predicting no change between like cases. Against 36 measured valence offsets at insulators, HSE06 was 0.73 eV off on average (36% of their size), mostly too low. That missed our marks, but beat predicting no change between like cases. HSE06's isotropic hyperfine couplings were a median of 22% from 9 measured ones. That missed our marks, but beat predicting no change between like cases. For SiO₂ on strained Si₀.₅Ge₀.₅(001), the HSE06 barrier for electrons from Si₀.₅Ge₀.₅ into amorphous SiO₂, as a mean over its interfaces, is 0.70 eV (23%) under one laboratory's measurement. On SiO₂ on strained Si₀.₅Ge₀.₅(001): The disorder of so small a cell leaves a built-in field of about 0.5 V/nm in the film, in HSE06, which shifts its levels with depth."}], "members": [{"member": "0%: a dangling bond on Si, backed by three Si (a centre of the Pb family), with Si", "HSE06": -1.17, "HISS": -1.24, "r²SCAN": -1.11}, {"member": "25%: a dangling bond on Si, backed by two Si and one Ge (a centre of the Pb family), with Si₀.₇₅Ge₀.₂₅", "HSE06": -1.17, "HISS": -1.24, "r²SCAN": -1.11}, {"member": "50%: a dangling bond on Si, backed by two Si and one Ge (a centre of the Pb family), with Si₀.₅Ge₀.₅", "note": "At mid-gap HSE06 has the charge −1 when bare, and 0 with the passivant.", "HSE06": -1.09, "HISS": -1.23, "r²SCAN": -0.98}], "agreement": {"margin": 0.05, "all methods": {"on_each_member's_sign": {"agree": 3, "disagree": 0}, "on_each_pair's_order": {"agree": 0, "disagree": 0, "too_close_to_tell": 3}}, "HISS against HSE06": {"on_each_member's_sign": {"agree": 3, "disagree": 0}, "on_each_pair's_order": {"agree": 0, "disagree": 0, "too_close_to_tell": 3}, "mean_difference": -0.0933, "mean_absolute_difference_as_percent_of_the_mean_size": 8.2, "mean_absolute_difference_in_changes_between_members_as_percent_of_their_mean_size": 87.5}, "r²SCAN against HSE06": {"on_each_member's_sign": {"agree": 3, "disagree": 0}, "on_each_pair's_order": {"agree": 2, "disagree": 0, "too_close_to_tell": 1}, "mean_difference": 0.0767, "mean_absolute_difference_as_percent_of_the_mean_size": 6.7, "mean_absolute_difference_in_changes_between_members_as_percent_of_their_mean_size": 62.5}}}]}